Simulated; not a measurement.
{"formula": "C14H12FeN2O6", "space_group": "C2/c", "property": "relaxed structure and formation energy", "method": {"name": "r²SCAN+rVV10", "program": "dft", "known_error": "On molecular and organic crystals with hydrogen in our tests, none with a Hubbard U, it put 14 formation energies 0.1 eV per atom below their measured enthalpies, and made volumes 5% too small, on average. Its competing phases and elements may have used any of our builds. Put on one zero, their energies agreed within 0.13 meV per atom in nine of ten, but about one magnetic run in fifty ended in another state."}, "notes": ["The hull is built from a list of measured and predicted phases of these elements, in the same method. Most of those were relaxed by a learned potential and then loosely by DFT, which in a few left the potential's cell as it was.", "In our tests the cohesive energies of 22 transition metals missed by 0.4 eV per atom on average, and a compound carries its elements' errors in proportion.", "The formation energy leaves out zero-point energy, which matters with so much hydrogen.", "An organic compound can lie far above the hull and still keep, since its bonds change only over high barriers.", "The groups are judged by their atoms' distances, and leave out bonds to metals.", "A label such as H1 counts that element's sites, in the structure's order.", "The formation energy is relative to N₂ molecules, H₂ molecules, ferromagnetic bcc Fe, graphite and O₂ molecules.", "Our list of phases has no other structure of this formula, so none was compared.", "Its gap is called direct or indirect in the zone of the magnetic cell, which is twice as large as the crystal's primitive cell and folds its bands.", "Without a U, the gap in r²SCAN+rVV10 of a compound with moments on an open d shell can be several times too narrow.", "r²SCAN+rVV10 can choose the wrong magnetic order, or give one to a crystal that really has none."], "values": {"formation_energy_eV_per_atom": -0.348, "energy_above_hull_meV_per_atom": 247, "cohesive_energy_eV_per_atom": 5.14, "band_gap_eV": 1.11, "gap_is_direct": true, "least_direct_gap_eV": 1.11, "density_g_per_cm3": 1.81, "volume_Å3_per_atom": 9.45, "magnetic_order": "antiferromagnetic", "kind_of_order_is_decided_in_this_method": true, "net_moment_μB_per_formula_unit": 0.0, "covalent_groups_of_non_metals_per_formula_unit": {"C7H6NO3": 2}, "dimensions_of_bonding": 2, "is_polar": false, "nearest_neighbours_Å": {"H–C": 1.08, "C–O": 1.25, "N–C": 1.34, "Fe–O": 2.08}, "neighbours": {"N": "2 C at 1.34 Å (118° apart) and 1 Fe at 2.22 Å", "H1, H2, H3, H4, H5 and H6": "1 C at 1.08 to 1.09 Å", "Fe": "4 O at 2.08 Å and 2 N at 2.22 Å [FeO₄N₂ octahedron, angles 85 to 95°]", "C1": "2 O at 1.25 and 1.26 Å (126° apart) and 1 C at 1.52 Å", "C2 and C4": "1 H at 1.08 Å, 1 N at 1.34 Å and 1 C at 1.39 Å (N–C–C 122 to 123°)", "C3": "2 H at 1.09 Å (107° apart), 1 O at 1.42 Å and 1 C at 1.52 Å (O–C–C 115°)", "C5": "1 O at 1.35 Å and 2 C at 1.39 Å", "C6 and C7": "1 H at 1.08 Å and 2 C at 1.38 to 1.39 Å (C–C–C 118 to 120°)", "O1 and O2": "1 C at 1.25 to 1.26 Å and 1 Fe at 2.08 Å (C–O–Fe 131 to 136°)", "O3": "2 C at 1.35 and 1.42 Å (118° apart)"}, "lowest_mixture_of_other_formulas": [{"formula": "(NH4)2CO3·H2O", "space_group": "Pnma", "share_of_atoms": 0.405, "formation_energy_eV_per_atom": -0.855, "structure_is_from": "OQMD"}, {"formula": "C", "share_of_atoms": 0.376}, {"formula": "H2O", "space_group": "R-3", "share_of_atoms": 0.086, "formation_energy_eV_per_atom": -1.067, "structure_is_from": "the Materials Project"}, {"formula": "Fe3O4", "space_group": "Fd-3m", "share_of_atoms": 0.067, "formation_energy_eV_per_atom": -1.677, "structure_is_from": "the Materials Project"}, {"formula": "NH3·H2O", "space_group": "Pbca", "share_of_atoms": 0.067, "formation_energy_eV_per_atom": -0.675}], "energy_above_that_mixture_meV_per_atom": 247}, "structure": {"cell": {"a": 21.542, "b": 4.922, "c": 12.485, "beta": 92.19}, "sites": [["N", "8f", 0.0922, 0.0598, 0.4307], ["H", "8f", 0.057, 0.3706, 0.3371], ["H", "8f", 0.0897, 0.2766, 0.7563], ["H", "8f", 0.1233, 0.2241, 0.6317], ["H", "8f", 0.1358, 0.2472, 0.0177], ["H", "8f", 0.2329, 0.23, 0.9154], ["H", "8f", 0.2413, 0.1063, 0.2675], ["Fe", "4a", 0, 0, 0], ["C", "8f", 0.0482, 0.5055, 0.627], ["C", "8f", 0.0967, 0.2406, 0.351], ["C", "8f", 0.1048, 0.3792, 0.684], ["C", "8f", 0.1408, 0.1051, 0.9526], ["C", "8f", 0.1491, 0.2614, 0.2898], ["C", "8f", 0.1949, 0.0926, 0.8959], ["C", "8f", 0.1997, 0.0926, 0.3131], ["O", "8f", 0.0062, 0.3411, 0.5988], ["O", "8f", 0.0461, 0.2405, 0.1147], ["O", "8f", 0.1546, 0.4376, 0.2074]], "relaxed_in": "r²SCAN+rVV10", "before_relaxation": {"source": "a measured one from the Crystallography Open Database", "space_group": "C2/c", "cell": {"a": 21.702, "b": 4.91, "c": 12.907, "beta": 91.58}, "sites": [["N", "8f", 0.0934, 0.0723, 0.4284], ["H", "8f", 0.0608, 0.3412, 0.3287], ["H", "8f", 0.088, 0.2939, 0.7511], ["H", "8f", 0.1186, 0.2121, 0.6471], ["H", "8f", 0.143, 0.1875, 0.0107], ["H", "8f", 0.2332, 0.1385, 0.9236], ["H", "8f", 0.238, 0.1638, 0.2859], ["Fe", "4a", 0, 0, 0], ["C", "8f", 0.0499, 0.4938, 0.6259], ["C", "8f", 0.0961, 0.2445, 0.3481], ["C", "8f", 0.1033, 0.3651, 0.6866], ["C", "8f", 0.1443, 0.067, 0.9552], ["C", "8f", 0.1492, 0.2848, 0.2927], ["C", "8f", 0.1986, 0.0378, 0.9032], ["C", "8f", 0.2016, 0.1408, 0.3213], ["O", "8f", 0.0082, 0.3309, 0.5975], ["O", "8f", 0.0499, 0.2542, 0.1116], ["O", "8f", 0.1538, 0.4558, 0.2101]]}}, "measured": ["Measured at 288 K: a = 21.702 Å, b = 4.910 Å, c = 12.907 Å and β = 91.58° (Inorganic Chemistry, 2008; COD 4304379). The relaxed volume is 3.8% smaller. In the measured cell, the relaxed fractional coordinates put every atom but H within 0.30 Å of its measured place, and every H within 0.47 Å. A measured place of H is often rough, above all where it was found with X-rays, which hardly see H and put it too near the atom that it is bonded to."], "notes_on_the_results": {"notes": ["DFT reaches this structure both by itself and after a learned potential has taken the relaxation's first steps. No distortion of lower symmetry was looked for, except any that an order of spins or orbitals brings, so the crystal may be unstable against one.", "The strongest bonds, judged by their lengths, form layers, and the shortest contact between those is H–H at 2.22 Å. Between atoms other than H it is C–O at 3.25 Å."]}, "run_times": {"relaxation_and_ground_state": ["The learned potential PET-OMat, first guess at the structure, which DFT may not use (70 atoms): 38 s on 4 vCPUs (AMD EPYC).", "r²SCAN+rVV10 single point, 14 runs: from 7 s (70 atoms, 10 k-points, light settings) to 45 s (140 atoms, 10 k-points, spin-polarised, light settings) on 16 vCPUs (AMD EPYC), summing to 5.3 min.", "r²SCAN+rVV10 relaxation, 6 runs (spin-polarised): from 37 s (70 atoms, 36 k-points, 2 steps) to 3.7 min (140 atoms, 40 k-points, 5 steps) on 16 vCPUs (AMD EPYC), summing to 10 min.", "r²SCAN+rVV10 single point with band energies, 2 runs (140 atoms, 40 k-points, spin-polarised): 3.3 min (bands at 45 k-points) and 3.3 min (bands at 38 k-points) on 16 vCPUs (AMD EPYC).", "Together these used 5.9 vCPU-hours."]}}